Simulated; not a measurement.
{"step": "NbF5* → NbF4* + F*", "face": "NbSi₂(10-12)", "about": "Part of a network of reactions for the thermal atomic layer deposition of NbSi2 on itself. The slab was cut from the crystal at rev-vdW-DF2's lattice (a = 4.810, c = 6.607 Å), and is 7.6 Å thick, with its lowest 52% of atoms held and Si outermost. In rev-vdW-DF2 it had the lowest surface energy, by only 1 to 3%, of 24 endings of 6 low-index faces that aren't polar, each in its smallest cell, at chemical potentials midway between those of the film's equilibria with its two neighbouring solids. In rev-vdW-DF2's tests of this slab with Cl, CO and an adatom, a finer k-mesh than the energies' moved an energy of adsorption by up to 0.006 eV (0.5%), a wider cell (where the site was the same) by 0.01 eV (1.0%), and more held layers by 0.03 eV (2.5%), where the percentages are of those energies' mean size.", "method": "Plane-wave PAW DFT in our DFT code. rev-vdW-DF2 made the structures and vibrations, from starts that learned potentials proposed, and r²SCAN+rVV10, optB88-vdW and RPBE are single points on those structures. optB88-vdW is close kin to rev-vdW-DF2, so their agreement shows little, and RPBE has no dispersion, so it binds large fragments too weakly. A star marks what is adsorbed. Each fragment is alone in its cell on a clean face, where a film that grows is crowded and rough. Energies are electronic, with no zero-point energy unless they say so. The slab is Nb27Si60, with its lowest 45 atoms held, in a cell of 1.53 nm² by 25 Å, with a dipole correction. Its k-mesh is 2×2 shifted for structures and 3×3 shifted for energies, which are extrapolated from a Gaussian smearing of 0.2 eV. Each energy had a search for lower electronic states. rev-vdW-DF2's also tested for a magnet, and the other methods have spin only where it found one. Wavenumbers are with the slab held still, so by the reduced mass the stretch of a bond to one of its atoms is too low, by up to about half where that atom is much the lighter. Reactants and products are each at their lowest found, and apart, from runs that aren't among those timed here. For a metal complex that any cycle doses, a whole silane, H2, O2, O3 and N2O, that is only among the forms in which it lands from the gas. Free molecules and solids were relaxed in rev-vdW-DF2 too, in cells and meshes of their own, and each method has one cutoff for them and the slab. Atoms count as bonded within 1.22 times the sum of their covalent radii plus 0.1 Å, and hollows of different stacking aren't told apart.", "search": "The learned potential PET-MAD began 18 scans and 40 guesses with the bonds half made, and refined the lowest, which it also tried at 24 other places. Another learned potential climbed from 32 copies of the lowest tops. DFT tried 3 of the lowest paths, and a lower one may exist. Moves between sites and conformers are taken to be faster than the step. One calculator jumped between all these structures, which is the likely cause of any warning on its trajectory's energy.", "known_errors": ["Against 15 barriers of small molecules on Ru, Rh, Ir and NiAl, derived from measurements (three are those of functionals that match molecular beams, one of them RPBE), the mean absolute error was 0.41 eV (46% of the mean size) in rev-vdW-DF2, 0.50 (55%) in r²SCAN+rVV10, 0.35 (39%) in optB88-vdW and 0.16 (18%) in RPBE. On average rev-vdW-DF2 put the 7 from the gas 0.56 eV (77%) too low, the 5 splittings on the surface 0.29 eV (31%) too low and the 3 recombinations 0.28 eV (22%) too high. In rev-vdW-DF2, 29 differences between them of over 0.2 eV (0.87 on average) were 58% off, and 86% had the right sign. So rev-vdW-DF2 missed our pass mark (0.2 eV and 25%, with differences under 50% off and 85% right in sign). RPBE met it. Trends between faces are barely tested. No measured case had a halogen, a precursor or a large ligand, or was on Mo or a silicide.", "In all 26 whole reactions that were checked against tabulated enthalpies (of metal halides, carbonyls and RuO₄), all four methods put the way from the gaseous precursor to the film too far uphill, by a mean 1.6 to 1.9 eV a molecule (47% to 57% of the mean size). Their spread doesn't show this error, and how it's shared among the steps is unknown.", "A random 162 steps were searched again on PET-MAD alone, about three times as hard and from another seed. In rev-vdW-DF2 its top was over 0.1 eV lower (about 14% of a typical barrier) in 24, and that much higher in 11. Only 10 of the lower ones were converged saddles that lead to the products, and those were at most 0.5 eV lower.", "As a test of the program alone, VASP made r²SCAN+rVV10 single points on the same structures for 1099 steps of smaller fragments without spin. Its barriers differed from our DFT code's by a mean 0.004 eV (0.6% of their mean size), and by at most 0.03."], "outcome": "The top is a saddle that was converged on DFT's forces, with a negative curvature along its mode. DFT relaxations from its two sides gave the structures before and after it. Those could stop at 0.05 eV/Å, so either may be a shelf and no true minimum.", "top_above_the_reactants_eV": {"rev-vdW-DF2": 0.01, "r²SCAN+rVV10": 0.03, "optB88-vdW": 0.01, "RPBE": -0.03, "range": "0.06 eV, of values near zero (0.02 eV without RPBE)"}, "top_above_the_free_molecule_eV": {"rev-vdW-DF2": -0.7, "r²SCAN+rVV10": -0.99, "optB88-vdW": -0.77, "RPBE": 0.63, "range": "1.62 eV, 210% of their mean size (0.29 eV without RPBE)", "signs": "differ, but only by RPBE's"}, "reaction_energy_eV": {"rev-vdW-DF2": -0.71, "r²SCAN+rVV10": -0.67, "optB88-vdW": -0.71, "RPBE": -1.14, "range": "0.47 eV, 58% of their mean size (0.04 eV without RPBE)", "signs": "agree"}, "rates": {"about": "By transition-state theory, at kT/h over the highest in free energy of the top and the two sides, with no tunnelling, diffusion or count of equivalent paths. Where two fragments meet, a constant is per site, and is to be multiplied by both coverages. The adsorbate's atoms vibrate harmonically on a rigid slab, with imaginary modes and those under 50 cm⁻¹ raised to that, which understates the entropy of what is loosely bound.", "°C": [200, 300, 400], "forward": {"rev-vdW-DF2_zero_point_change_to_the_top_eV": -0.01, "rev-vdW-DF2_prefactor_over_the_top_at_300_°C_per_s": "3.9e+12", "log10_rate_constant_per_s": {"rev-vdW-DF2": [12.5, 12.6, 12.6], "r²SCAN+rVV10": [12.4, 12.4, 12.5], "optB88-vdW": [12.5, 12.5, 12.6], "RPBE": [13.0, 13.0, 12.9], "range": [0.6, 0.6, 0.4], "range_without_RPBE": [0.1, 0.2, 0.1]}}, "backward": {"rev-vdW-DF2_zero_point_change_to_the_top_eV": -0.02, "rev-vdW-DF2_prefactor_over_the_top_at_300_°C_per_s": "8.4e+11", "log10_rate_constant_per_s": {"rev-vdW-DF2": [4.4, 5.7, 6.6], "r²SCAN+rVV10": [4.6, 5.9, 6.8], "optB88-vdW": [4.4, 5.7, 6.7], "RPBE": [0.2, 2.3, 3.8], "range": [4.4, 3.6, 3.0], "range_without_RPBE": [0.2, 0.2, 0.2]}}, "from_the_gas": {"about": "Of an ideal gas that is trapped at every collision, and then either leaves or takes this step, on 15 sites a nm².", "collisions_per_site_and_s_at_10_Pa": [5900.0, 5400.0, 4900.0], "log10_chance_per_collision": {"rev-vdW-DF2": [0.0, -0.1, -0.3], "r²SCAN+rVV10": [0.0, 0.0, 0.0], "optB88-vdW": [0.0, 0.0, -0.1], "RPBE": [-12.3, -10.9, -9.9], "range": [12.3, 10.9, 9.9], "range_without_RPBE": [0.0, 0.1, 0.3]}}}, "in_rev-vdW-DF2": {"apart": {"NbF5*": "Nb to 2 Nb and 3 Si; F to 1 Si (×3); F to 1 Nb", "NbF4*": "Nb to 1 Nb and 2 Si; F to 1 Si", "F*": "F to 1 Nb and 1 Si"}, "along_the_path": {"before": {"eV_against_the_top_on_the_structures_mesh": -0.01, "parting_Nb1–F2_Å": 2.4, "bonded": "Nb to 2 Nb and 3 Si; F to 1 Si (×3); F to 1 Nb"}, "top": {"eV_against_the_top_on_the_structures_mesh": 0.0, "parting_Nb1–F2_Å": 2.71, "bonded": "Nb to 2 Nb and 3 Si; F to 1 Si (×3); F to 1 Nb"}, "after": {"eV_against_the_top_on_the_structures_mesh": -0.21, "parting_Nb1–F2_Å": 3.52, "bonded": "Nb to 2 Nb and 3 Si; F to 1 Si (×2); F to 1 Nb"}}, "at_the_top": {"bonds_to_the_slab_Å": {"Nb1–Si(s)": [2.72, 3.03, 3.09], "Nb1–Nb(s)": [2.88, 3.35], "F2–Si(s)": [1.67], "F4–Si(s)": [1.85], "F5–Si(s)": [1.76], "F6–Nb(s)": [2.3]}, "own_bonds_Å": {"Nb1–F3": 1.89, "Nb1–F4": 2.13, "Nb1–F5": 2.3, "Nb1–F6": 1.98}, "bader_charge_e": -2.0, "bader_charges_e": {"Nb1": 1.83, "F2": -0.87, "F3": -0.62, "F4": -0.81, "F5": -0.84, "F6": -0.7}, "work_function_eV": {"clean": 4.98, "with_it": 5.13}, "d_band_centre_of_the_bonded_atoms_when_clean_eV": 0.6, "largest_move_of_a_slab_atom_Å": 0.23, "wavenumbers_cm-1": "59i 74 89 112 126 135 166 173 205 217 273 297 327 384 416 484 546 614", "structure_Å": "Nb1 0.00 0.00 1.08; F2 2.52 0.99 1.19; F3 0.08 1.48 2.26; F4 -2.02 0.14 1.72; F5 -0.75 -2.17 1.25; F6 1.53 -1.24 1.10; Nb(s) -1.00 -0.36 -1.60; Nb(s) 2.00 -1.55 -1.13; Si(s) -0.04 2.10 -0.66; Si(s) -0.44 -2.67 -0.42; Si(s) -2.80 0.69 0.13; Si(s) 2.98 1.08 -0.41"}}, "notes": ["In RPBE the reactant lies above the free molecule at this structure, so that method's rates here mean little.", "In RPBE the top lies below the reactants or the products, so the barrier is only the rise to the higher of those."], "run_times": ["a search for a fragment's poses with the learned potential PET-MAD (93 atoms): 901 s on 16 vCPUs (AMD EPYC).", "a search for a step's saddles with the learned potential PET-MAD (93 atoms): 708 s on 16 vCPUs (AMD EPYC).", "rev-vdW-DF2 search for a saddle and its ends in our DFT code, with the learned potential PET-MAD choosing the steps (93 atoms): 913 s on 16 vCPUs (AMD EPYC).", "rev-vdW-DF2 relaxation of a slab in our DFT code (87 atoms): 33 s on 16 vCPUs (AMD EPYC).", "rev-vdW-DF2 single point on a slab in our DFT code, with a search for lower electronic states, 3 runs (87 to 93 atoms): 16 to 334 s each on 16 vCPUs (AMD EPYC).", "r²SCAN+rVV10 single point on a slab in our DFT code, with a search for lower electronic states, 2 runs (87 to 93 atoms): 89 to 213 s each on 16 vCPUs (AMD EPYC).", "optB88-vdW single point on a slab in our DFT code, with a search for lower electronic states, 2 runs (87 to 93 atoms): 48 to 63 s each on 16 vCPUs (AMD EPYC).", "RPBE single point on a slab in our DFT code, with a search for lower electronic states, 2 runs (87 to 93 atoms): 24 to 53 s each on 16 vCPUs (AMD EPYC).", "searches for saddles and their ends with a learned potential, and not DFT (93 atoms): 9 s on one shared H100.", "rev-vdW-DF2 force constants of an adsorbate by finite differences in our DFT code (93 atoms): 595 s on 16 vCPUs (AMD EPYC)."]}